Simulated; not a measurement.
{"formula": "VSbTe4", "space_group": "C2/m", "property": "orbital make-up of the electronic states", "method": {"name": "r²SCAN+rVV10, with Löwdin's projections of the states", "program": "our DFT code", "known_error": "In our tests on 61 crystals, our DFT code and VASP agreed within 0.05 eV on a centre and 1 point on a share nine times in ten, but another choice of orbitals often changes a share by 10 to 60% of itself, and typically moves a centre by 0.1 eV, or by 0.3 for an early metal's d and 0.7 for a metal's p."}, "notes": ["Our DFT code projects the states on free atoms' orbitals, made orthogonal by Löwdin's method, and our own script averages over energy, so counts and shares are approximate.", "A shell's centre is the mean energy of the middle 80% of its filled states, over all its element's atoms, and its marks are the means around their 10% and 90% points. Its count includes its share of the bonds, so a formally empty shell has one too.", "Energies are from the Fermi level, and states are counted down to −17 eV. A shell may have gaps between its marks, so its centre is a mean and needn't be a level. Weight in a distant band can pull a mark far out, and the centre too.", "Densities of states are of both spins, and are converged to about 5%, except beside narrow peaks and in dips. Those at the Fermi level are averaged over about 0.1 eV, so beside a steep edge they take in its tail.", "The rest of the states lies in shells that aren't named, such as most elements' outer s, or in no orbital, as between the atoms. Most metals' empty p shells aren't projected on, so their neighbours' counts and shares take in part of that weight.", "These states are calculated without spin–orbit coupling, which would split Sb 5p and Te 5p.", "The remaining notes are on the crystal's structure and ground state.", "r²SCAN+rVV10 can give a metal moments that are too large, or that the real one lacks, and can choose the wrong order."], "caution": "The crystal's structure or ground state is in some doubt; see the notes after the results.", "values": {"filled_shells": {"V 3d": {"electrons_per_atom": 3.8, "centre_eV": -1.48, "lower_mark_eV": -3.7, "upper_mark_eV": -0.3}, "Sb 5s": {"electrons_per_atom": 1.7, "centre_eV": -9.44, "lower_mark_eV": -12.9, "upper_mark_eV": -3.9}, "Sb 5p": {"electrons_per_atom": 2.8, "centre_eV": null, "lower_mark_eV": null, "upper_mark_eV": -1.5}, "Te 5s": {"electrons_per_atom": 1.9, "centre_eV": -10.9, "lower_mark_eV": -12.3, "upper_mark_eV": -7.0}, "Te 5p": {"electrons_per_atom": 4.3, "centre_eV": -2.46, "lower_mark_eV": -4.9, "upper_mark_eV": -0.7}}, "states_at_the_fermi_level_per_eV_per_atom": 0.37, "mean_states_per_eV_per_atom_in_ranges_from_the_fermi_level": {"−1.5 to 0 eV": 0.83, "−0.3 to 0 eV": 0.54, "0 to 0.3 eV": 0.29, "0 to 1.5 eV": 0.35}, "shares_at_the_fermi_level_percent": {"Te 5p": 70, "V 3d": 18, "Sb 5s": 6, "Sb 5p": 3, "Te 5s": 1, "the rest": 2}, "states_at_the_fermi_level_per_eV_per_atom_of_its_element": {"V 3d": 0.4, "Sb 5s": 0.13, "Sb 5p": 0.065, "Te 5s": 0.006, "Te 5p": 0.39}}, "structure": {"cell": {"a": 13.264, "b": 3.783, "c": 7.26, "beta": 99.1}, "sites": [["V", "2a", 0, 0, 0], ["Sb", "2d", 0, 0.5, 0.5], ["Te", "4i", 0.1304, 0, 0.3342], ["Te", "4i", 0.3765, 0, 0.1233]], "relaxed_in": "r²SCAN+rVV10", "starting_structure": "a calculated one from the Alexandria database"}, "ground_state": {"method": "r²SCAN+rVV10", "program": "our DFT code", "energy_above_hull_meV_per_atom": 88, "magnetic_order": "ferromagnetic", "kind_of_order_is_decided_in_this_method": false}, "notes_on_the_results": {"notes": ["Part of Sb 5p lies far down, among the s bands, which pull its lower mark down to −11.1 eV, and can pull its centre too, which comes out at −4.41 eV, so neither is given as a value.", "Within 1.5 eV of the Fermi level the density of states, per eV and atom and averaged over about 0.1 eV, is highest (1.05) at −1.45 eV. It stays above half of that from −2.98 to −0.12 eV, which reaches beyond those 1.5 eV. Within 1.5 eV of the Fermi level it is lowest (0.13) at the upper end of that range.", "The remaining notes are on the crystal's structure and ground state.", "The magnetic order is undecided, since the lowest states are too close to rank with confidence."]}, "run_times": {"this_property": ["Our DFT code, r²SCAN+rVV10 single point with density of states (6 atoms, 500 k-points, 2,916-point k-mesh for the density of states, spin-polarised): 96 s on 16 vCPUs (AMD EPYC)."]}}